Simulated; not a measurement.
{"formula": "La2PdO4", "space_group": "I4/mmm", "property": "plasma frequency and Fermi velocity", "method": {"name": "r²SCAN", "program": "The DFT code and BoltzTraP2 26.3.1", "known_error": "In our tests on 28 metals, its plasma frequencies missed the measured ones by 13% in the median and were mostly too high, most of all in the magnets Fe and FeSn, at 1.7 and 2.6 times the measured."}, "notes": ["BoltzTraP2 interpolated the bands from 1183 irreducible k-points. The sums over the Fermi surface are at 300 K, without spin–orbit coupling. The plasma frequency is Drude's, unscreened. All electrons are taken to have one mean free path λ, which isn't calculated. Correlations that make electrons heavier are left out.", "The remaining notes are on the crystal's structure and ground state.", "A real form can lie above another if it is made at high pressure or temperature. DFT can also misrank two forms, as r²SCAN puts rutile above anatase, and hcp Co above bcc."], "caution": "Some of these results are doubtful; see the notes after them.", "structure": {"cell": {"a": 4.064, "c": 12.59}, "sites": [["La", "4e", 0, 0, 0.3493], ["Pd", "2a", 0, 0, 0], ["O", "4c", 0, 0.5, 0], ["O", "4d", 0, 0.5, 0.25]], "relaxed_in": "r²SCAN", "starting_structure": "a measured one from the Crystallography Open Database"}, "values": {"plasma_frequency_eV": 2.08, "rms_fermi_velocity_1e5_m_per_s": 2.2, "resistivity_times_mean_free_path_1e-16_ohm_m2": 43.9, "lowest_plasma_frequency_eV": 0.09, "highest_plasma_frequency_eV": 2.54, "resistivity_times_mean_free_path_along_best_axis_1e-16_ohm_m2": 29.4, "resistivity_times_mean_free_path_along_worst_axis_1e-16_ohm_m2": null}, "ground_state": {"method": "r²SCAN", "program": "dft", "energy_above_hull_meV_per_atom": 43, "magnetic_order": "none"}, "notes_on_the_results": {"notes": ["The plasma frequency is 2.54 eV in the ab plane and 0.09 along c, with a root mean square of 2.08.", "The resistivity times λ is 29.4 × 10⁻¹⁶ Ω m² in the ab plane and 5400 along c, with a harmonic mean of 43.9. A product of over 999 isn't given as a value, since it is only rough, and the k-mesh's noise can make it far too low.", "A plasma frequency under 0.2 eV may be mostly the k-mesh's noise.", "The remaining notes are on the crystal's structure and ground state.", "Another structure of this formula, one from Alexandria in space group Cmce, lies 18 meV per atom below the crystal."]}, "run_times": {"this_property": ["r²SCAN single point with band energies, 2 runs (7 atoms, 400 k-points): 11 s (bands at 87 k-points) and 14 s (bands at 180 k-points) on 4 vCPUs (Intel Xeon).", "r²SCAN single point with band energies, 5 runs (7 atoms, 400 k-points): from 4 s (bands at 320 k-points) to 20 s (bands at 1,183 k-points) on 16 vCPUs, summing to 41 s.", "BoltzTraP2, band interpolation and Boltzmann transport, 4 runs (7 atoms, 4 bands): from 2 s (87 irreducible k-points) to 7 s (1,183 irreducible k-points) on 4 vCPUs (AMD EPYC), summing to 14 s.", "Together these used 14 vCPU-minutes."]}}